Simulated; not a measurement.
{"formula": "MnTi2O4", "space_group": "I4_1/a", "property": "magnetic ordering temperature, exchange couplings and magnons", "method": {"name": "r²SCAN+U (U = 1.7 eV on Mn and 1.4 eV on Ti) fit to collinear orders' energies, with a classical Monte Carlo", "program": "The DFT code and UppASD 6.0.2", "known_error": "On oxides and fluorides with a U it was mostly too low, and came within a quarter of the measured ordering temperature for 7 of 9 in our first test but only 1 of 11 in a second, where it gave 0.1 to 2 times the measured one, and it was far too high for a ferromagnetic iodide."}, "notes": ["These values belong to the calculated collinear order, which may well not be the real one, and another order would have others.", "The couplings are from the energies of collinear orders, with the relaxed crystal held. 25 runs were made, in cells of up to 28 atoms. The k-meshes have 60 to 125 points.", "The model leaves out anisotropy, which can hold a collinear order against a small gain.", "The Curie–Weiss temperature is much rougher than an ordering temperature, and can have the wrong sign where couplings compete.", "A coupling's neighbours are the number of such pairs that an atom of its first site has, on average.", "With a U the couplings and magnons may still be too strong. Classical spins order too low, which can hide that in the temperature.", "The remaining notes are on the crystal's structure and ground state.", "In our tests on oxides, the gap in r²SCAN with a U missed measured ones by 0.5 eV on average, and was about as often too wide as too narrow.", "r²SCAN+U can choose the wrong magnetic order, or give one to a crystal that really has none.", "With a U, an order of the d orbitals can distort a crystal far more than it really does."], "caution": "Some of these results are doubtful; see the notes after them.", "structure": {"origin_choice": 2, "cell": {"a": 6.106, "c": 8.739}, "sites": [["Mn", "4a", 0, 0.25, 0.125], ["Ti", "8d", 0, 0, 0.5], ["O", "16f", 0.0119, 0.026, 0.7404]], "relaxed_in": "r²SCAN+U (U = 1.7 eV on Mn and 1.4 eV on Ti)", "starting_structure": "a calculated one from the Materials Project"}, "values": {"curie_temperature_K": null, "mean_field_temperature_K": null, "curie_weiss_temperature_K": -77, "model_keeps_the_order": false, "magnon_bandwidth_meV": null, "mean_spins_with_what_they_induce_μB": {"Mn": 5.0, "Ti": 1.0}, "chief_couplings": [{"pair": "Ti–Ti", "distance_Å": 3.05, "neighbours": 2, "spins": "parallel", "J_meV": -5.91}, {"pair": "Ti–Ti", "distance_Å": 3.07, "neighbours": 4, "spins": "parallel", "J_meV": 2.09}, {"pair": "Ti–Ti", "distance_Å": 5.33, "neighbours": 4, "spins": "parallel", "J_meV": -0.77}, {"pair": "Mn–Ti", "distance_Å": 3.58, "neighbours": 4, "spins": "opposed", "J_meV": -4.39}, {"pair": "Mn–Ti", "distance_Å": 3.58, "neighbours": 4, "spins": "opposed", "J_meV": 2.57}, {"pair": "Mn–Ti", "distance_Å": 3.62, "neighbours": 4, "spins": "opposed", "J_meV": -5.88}, {"pair": "Mn–Mn", "distance_Å": 3.75, "neighbours": 4, "spins": "parallel", "J_meV": -1.56}, {"pair": "Mn–Mn", "distance_Å": 6.11, "neighbours": 4, "spins": "parallel", "J_meV": -0.64}]}, "ground_state": {"method": "r²SCAN+U", "program": "dft", "energy_above_hull_meV_per_atom": 0, "magnetic_order": "ferrimagnetic", "kind_of_order_is_decided_in_this_method": false}, "notes_on_the_results": {"notes": ["They are fitted to E = −Σ J e·e over pairs of unit vectors, so a positive J favours parallel spins. There are 16 couplings, out to 6.1 Å, which take in those of longer bonds. Of the couplings, 8 are too small to tell from none, and taken as none. The fit misses the energies by 0.26 meV per spin, where those energies span 23 meV per spin. With only 7 of the couplings it misses by 0.53, so the others may be standing in for something else, and the results are rough. One of the orders lies 2.0 meV per spin below the calculated order.", "All of one atom's couplings add up to: Mn +22.0, Ti +8.88 meV. In such a sum each counts as positive where it favours this order. In the model, parallel spins lie 21 meV per spin above this order, with the structure held.", "Cooled in UppASD, the model ends in a spiral or canted state, 5.0 meV per spin below this order. That gain is 42.9% of the cooled state's energy. In that state the Ti–Ti pairs at 3.05 Å that are parallel in this order have a mean cosine of −0.90, and the Mn–Ti pairs at 3.58 Å that are opposed in this order have a mean cosine of +0.07.", "In a classical Monte Carlo (UppASD) the cooled state orders at 30 K, against 92 K in mean field. Since that state isn't the collinear order that was calculated, neither of its temperatures is given as a value. In a ferrimagnet the Curie–Weiss temperature describes only the susceptibility far above the transition, and says little about the transition itself.", "With the same couplings, quantum spins that all had one S would have mean-field and Curie–Weiss temperatures (S + 1)/S times as large as these classical ones. But the model's moments differ in size, and if the real spins do too, no such factor holds.", "The remaining notes are on the crystal's structure and ground state.", "The crystal's relaxation began in space group Fd-3m with 14 atoms in the primitive cell, and didn't keep that symmetry.", "The lowest calculated mixture of competing phases rests on the fitted energy of Mn, with which that metal's compounds are usually off by 0.1 eV for each of its atoms, and seldom by over 0.3. Alloys and other metal-rich compounds of Mn are left out in r²SCAN+U, and one of them might lower the mixture.", "The magnetic order is undecided, since the lowest states are too close to rank with confidence.", "The gap depends on the order: in r²SCAN+U and on the same k-points, another state, with opposed spins and no net moment, has a gap that is 0.29 eV wider."]}, "run_times": {"this_property": ["r²SCAN+U single point, 25 runs (spin-polarised): from 12 s (14 atoms, 5×5×5 k-mesh) to 76 s (28 atoms, 75 k-points) on 16 vCPUs (AMD EPYC), summing to 17 min.", "UppASD, classical Heisenberg Monte Carlo temperature scan with the model's ground state (6 spins and 52 couplings per cell, supercells of some thousands of spins): 57 s on 16 vCPUs (AMD EPYC).", "Together these used 4.7 vCPU-hours."]}}